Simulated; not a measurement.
{"formula": "YCu2GaAl", "space_group": "P4/nmm", "property": "relaxed structure and formation energy", "method": {"name": "r²SCAN", "program": "dft", "known_error": "On alloys and other crystals with few anions or none in our tests, it missed measured formation enthalpies by 0.05 eV per atom and volumes by 1.5% on average. Its competing phases and elements may have used any of our builds. Put on one zero, their energies agreed within 0.13 meV per atom in nine of ten, but about one magnetic run in fifty ended in another state."}, "notes": ["A learned potential took the relaxation's first steps, and DFT finished it. No distortion of lower symmetry was looked for, except any that an order of spins or orbitals brings, so the crystal may be unstable against one.", "The hull is built from a list of measured and predicted phases of these elements, in the same method. Most of those were relaxed by a learned potential and then loosely by DFT, which in a few left the potential's cell as it was.", "In our tests the cohesive energies of 22 transition metals missed by 0.4 eV per atom on average, and a compound carries its elements' errors in proportion.", "The states at the Fermi level are averaged over about 0.1 eV.", "A label such as Cu1 counts that element's sites, in the structure's order.", "The formation energy is relative to hcp Y (ferromagnetic in r²SCAN, unlike the real metal; the moments lower that metal by about 40 meV per Y atom), fcc Cu, α-Ga and fcc Al.", "Our list of phases has no other structure of this formula, so none was compared."], "structure": {"origin_choice": 2, "cell": {"a": 4.084, "c": 10.141}, "sites": [["Y", "2c", 0.25, 0.25, 0.2439], ["Cu", "2a", 0.75, 0.25, 0], ["Cu", "2c", 0.25, 0.25, 0.6361], ["Ga", "2c", 0.25, 0.25, 0.8706], ["Al", "2b", 0.75, 0.25, 0.5]], "relaxed_in": "r²SCAN", "before_relaxation": {"source": "a calculated one from the Open Quantum Materials Database", "space_group": "P4/nmm", "origin_choice": 2, "cell": {"a": 4.091, "c": 10.304}, "sites": [["Y", "2c", 0.25, 0.25, 0.2456], ["Cu", "2a", 0.75, 0.25, 0], ["Cu", "2c", 0.25, 0.25, 0.6358], ["Ga", "2c", 0.25, 0.25, 0.8682], ["Al", "2b", 0.75, 0.25, 0.5]]}}, "values": {"formation_energy_eV_per_atom": -0.492, "energy_above_hull_meV_per_atom": 13, "cohesive_energy_eV_per_atom": 4.16, "band_gap_eV": 0.0, "states_at_fermi_level_per_eV_per_atom": 0.47, "unenhanced_sommerfeld_coefficient_mJ_per_K2_per_mol_of_atoms": 1.1, "density_g_per_cm3": 6.14, "volume_Å3_per_atom": 16.91, "magnetic_order": "none", "dimensions_of_bonding": 3, "is_polar": false, "nearest_neighbours_Å": {"Cu–Ga": 2.38, "Cu–Al": 2.46, "Y–Ga": 3.11}, "neighbours": {"Y": "4 Ga at 3.11 Å, 8 Cu (4 at 3.13 and 4 at 3.21 Å) and 4 Al at 3.30 Å", "Cu1": "4 Ga at 2.43 Å, 4 Cu at 2.89 Å and 4 Y at 3.21 Å [distorted cuboctahedron]", "Cu2": "1 Ga at 2.38 Å, 4 Al at 2.46 Å and 4 Y at 3.13 Å", "Ga": "5 Cu (1 at 2.38 and 4 at 2.43 Å) and 4 Y at 3.11 Å", "Al": "4 Cu at 2.46 Å, 4 Al at 2.89 Å and 4 Y at 3.30 Å [distorted cuboctahedron]"}, "shortest_distances_of_other_pairs_Å": {"Ga–Ga": 3.9}, "lowest_mixture_of_other_formulas": [{"formula": "YCu3Al2", "space_group": "Cmmm", "share_of_atoms": 0.6, "formation_energy_eV_per_atom": -0.445, "structure_is_by_analogy": true}, {"formula": "YCuGa2", "space_group": "Cmcm", "share_of_atoms": 0.4, "formation_energy_eV_per_atom": -0.596, "structure_is_by_analogy": true}], "energy_above_that_mixture_meV_per_atom": 13}, "notes_on_the_results": {"notes": ["No lower state came from starting with parallel or opposed spins."]}, "run_times": {"relaxation_and_ground_state": ["The learned potential PET-MAD, first guess at the structure, which DFT may not use (10 atoms): 14 s on 4 vCPUs (Intel Xeon).", "r²SCAN single point, 10 runs: from 8 s (10 atoms, 196 k-points, light settings) to 29 s (20 atoms, 98 k-points, spin-polarised, light settings) on 4 vCPUs (AMD EPYC), summing to 2.5 min.", "r²SCAN single point, 2 runs (20 atoms, 108 k-points, spin-polarised, light settings): 17 s each on 16 vCPUs (AMD EPYC).", "r²SCAN relaxation, 2 runs (10 atoms): 11 s (256 k-points, 6 steps) and 12 s (576 k-points, 5 steps) on 16 vCPUs (AMD EPYC).", "r²SCAN single point with band energies (10 atoms, 256 k-points, bands at 148 k-points): 12 s on 16 vCPUs (AMD EPYC).", "Together these used 29 vCPU-minutes."]}}